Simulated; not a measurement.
{"formula": "AgCuHgSiS4", "space_group": "I-4", "property": "piezoelectric response", "method": {"name": "r²SCAN, from the Berry phases and stresses of strained cells, the Born charges and the vibrations at Γ, at 0 K", "program": "dft", "known_error": "In our tests of r²SCAN on three crystals like wurtzite, d₃₃ was 2 to 20% from the measured one, and a soft crystal's coefficients, or those whose electrons' and atoms' parts largely cancel, can be much further off."}, "notes": ["The coefficients are the independent ones of one domain, in Voigt's notation, with x along a and y in the plane of a and b. e is for a held strain, and d for a free crystal.", "The values leave out spin–orbit coupling.", "The remaining notes are on the crystal's structure and ground state.", "r²SCAN puts Cu's and Ag's filled d levels too high, so such a compound's gap is typically 0.6 to 1.1 eV too narrow, and can close."], "values": {"largest_longitudinal_e_C_per_m2": 0.47, "largest_longitudinal_d_pC_per_N": 8.6, "largest_shear_d_pC_per_N": 21.3, "size_of_hydrostatic_d_pC_per_N": 0.0, "largest_longitudinal_g_mV_m_per_N": 66.4, "largest_thickness_coupling_k2_percent": 1.6, "largest_shear_thickness_coupling_k2_percent": 8.4, "largest_clamped_film_e31f_C_per_m2": 0.63, "largest_harvesting_figure_GPa": 3.4, "e_C_per_m2": {"e14": 0.57, "e15": -0.15, "e31": -0.05, "e36": 0.03}, "d_pC_per_N": {"d14": 20.6, "d15": -5.5, "d31": -1.6, "d36": 0.9}, "elastic_constants_GPa": {"C11": 94.7, "C12": 64.4, "C13": 61.5, "C33": 85.5, "C44": 27.8, "C66": 32.2, "C16": -0.9}}, "structure": {"cell": {"a": 5.574, "c": 10.658}, "sites": [["Ag", "2a", 0, 0, 0], ["Cu", "2b", 0, 0, 0.5], ["Hg", "2c", 0, 0.5, 0.25], ["Si", "2d", 0, 0.5, 0.75], ["S", "8g", 0.1969, 0.2662, 0.6278]], "relaxed_in": "r²SCAN", "starting_structure": "a calculated one from the Open Quantum Materials Database"}, "ground_state": {"method": "r²SCAN", "program": "dft", "energy_above_hull_meV_per_atom": 7, "magnetic_order": "none"}, "notes_on_the_results": {"notes": ["The longitudinal e is largest in size along (x, y, z) = (0.49, 0.66, 0.58), at +0.47 C/m². Of that, −0.73 comes from the electrons with the atoms held, and +1.20 from the atoms' shifts.", "A plate's most nearly longitudinal thickness vibration has a coupling k² of up to 1.6%, with the plate's normal along (x, y, z) = (0.46, 0.64, 0.61). Along it, the static permittivity with the cell held is 13.6, and the stiffness against stretching is 110 GPa. A shear thickness vibration's k² is up to 8.4%, with the normal along (x, y, z) = (0.61, 0.79, 0.00).", "In a film that its substrate holds in the plane, the transverse coefficient e₃₁,f, which is the charge on its faces for a stretch in the plane, is up to 0.63 C/m² in size, with the film's normal along (x, y, z) = (0.43, 0.63, 0.65). The harvesting figure e₃₁,f²/ε is up to 3.4 GPa, with the normal along (x, y, z) = (0.42, 0.62, 0.67), where the film's relative permittivity is 13.5.", "In size, the largest longitudinal d is 8.6 pC/N, along (x, y, z) = (0.48, 0.66, 0.58). The largest voltage coefficient g of a plate with electrodes on its faces, which is d over the free crystal's permittivity, both along its normal, is 66.4 mV m/N, along (x, y, z) = (0.45, 0.63, 0.64). The largest shear coefficient of any cut is 21.3 pC/N in size, with the field along (x, y, z) = (0.61, 0.79, 0.00), and the shear in a plane that contains the field. The crystal isn't polar, so an equal pressure on all sides gives no polarisation."]}, "run_times": {"this_property": ["r²SCAN DFPT Γ-point phonons, permittivity and Born charges with their ground state (8 atoms, 245 k-points, 2,400-point k-mesh for the field's response in a reduced basis): 13 min on 16 vCPUs (AMD EPYC).", "r²SCAN single point with Berry-phase polarisation (8 atoms, 8×8×8 k-mesh): 53 s on 4 vCPUs (Intel Xeon).", "r²SCAN single point with Berry-phase polarisation, 4 runs (8 atoms, 8×8×8 k-mesh): 18 to 48 s each on 16 vCPUs, summing to 2.0 min.", "Together these used 4.0 vCPU-hours."]}}